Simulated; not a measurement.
{"formula": "SrIrGa5", "space_group": "P4/mmm", "property": "electric field gradients and quadrupole couplings", "method": {"name": "r²SCAN", "program": "dft", "known_error": "These runs use's own PAW data, which differ from the ground state's."}, "notes": ["The gradients are for atoms at rest. Vzz is the tensor's principal value of largest size. A coupling is the size of eQVzz/h, for the isotope's tabulated quadrupole moment Q (Stone, IAEA, INDC(NDS)-0833, 2021). A site's number counts its element's sites in the structure's order.", "Spin–orbit coupling is left out, which can move the gradients at and beside Ir. In our tests it moved some heavy elements' by next to nothing, and Bi's in Bi₂Se₃ by over half."], "caution": "Some of these results are doubtful; see the notes after them.", "values": {"sites": {"Sr": {"Vzz_1e21_V_per_m2": 0.02}, "Ir": {"Vzz_1e21_V_per_m2": 2.32, "asymmetry": 0.0, "Vzz_axis": "along c", "isotope": "191Ir", "quadrupole_coupling_size_MHz": 45.8, "highest_NQR_line_MHz": 22.9}, "Ga1": {"Vzz_1e21_V_per_m2": 2.12, "asymmetry": 0.0, "isotope": "69Ga", "quadrupole_coupling_size_MHz": 8.76, "highest_NQR_line_MHz": 4.38}, "Ga2": {"Vzz_1e21_V_per_m2": 13.9, "asymmetry": 0.54, "isotope": "69Ga", "quadrupole_coupling_size_MHz": 57.6, "highest_NQR_line_MHz": 30.1}}}, "structure": {"cell": {"a": 4.415, "c": 7.008}, "sites": [["Sr", "1a", 0, 0, 0], ["Ir", "1b", 0, 0, 0.5], ["Ga", "1c", 0.5, 0.5, 0], ["Ga", "4i", 0, 0.5, 0.3116]], "relaxed_in": "r²SCAN", "starting_structure": "a calculated one from the Alexandria database"}, "ground_state": {"method": "r²SCAN", "program": "dft", "energy_above_hull_meV_per_atom": 125, "magnetic_order": "none"}, "notes_on_the_results": {"notes": ["At Ir, a coarser mesh of k-points changes the gradient by 8%.", "By Löwdin's projections in the DFT code, Ir's d orbitals hold 8.09 electrons, and dxy + dx²−y² − (dxz + dyz)/2 − dz² is −0.09, with z along the axis of Vzz. These counts move charge from anions to cations, so they compare only between sites with like neighbours, and to about 0.03 electron. A positive imbalance makes Vzz more positive, but uneven p orbitals, which aren't counted, often outweigh it.", "The gradient at Ir is less sure than the known error says.", "At Sr, Ga1 and Ga2, a coarser mesh of k-points may change the gradient by up to a quarter, or by 0.04 × 10²¹ V/m² where it is small.", "At Sr the asymmetry comes out as 0.00, and 87Sr's coupling and highest NQR line as 0.112 and 0.019 MHz. Only Vzz is given as a value, and it shows only that the gradient is near zero, since in a metal so small a one may be mostly the k-mesh's noise."]}, "run_times": {"this_property": ["r²SCAN single point with electric field gradients (7 atoms, 2,704 k-points): 68 s on 4 vCPUs (Intel Xeon).", "r²SCAN single point with electric field gradients on a coarser k-mesh as a check (7 atoms, 1,400 k-points): 31 s on 4 vCPUs (Intel Xeon).", "r²SCAN single point (7 atoms, 640 k-points): 27 s on 4 vCPUs (Intel Xeon).", "Together these used 8.4 vCPU-minutes."]}}